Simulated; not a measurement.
{"series": "XPS lines: the dangling bond left at site 194 in a stack of amorphous HfO₂ on monolayer MoS₂, and in stacks of the same bonding, by the sheet's metal", "what_changes": "the sheet's metal. The atom with the hole differs too, as each member says", "about": "These values are gathered from the members' own records, and the series may have further members that aren't given here. A pair of members is compared in the methods that have both. The methods disagree on it if two put it in opposite orders, each by more than any stated margin, and it's otherwise too close to tell if one is within that margin. Signs are counted likewise. A percentage is null where the mean size is within the margin. Agreement between methods doesn't show that they're right.", "quantities": [{"quantity": "the change that the defect makes in an atom's Hf 4f binding energy, in eV, with the defect in charge −1", "methods_and_checks": [{"for": ["Mo: a dangling bond on O, backed by one Hf (built at H194), 2.0 Å into the amorphous HfO₂ from interface 1: Hf77, 2.1 Å from the defect's centre, with bonds to six O"], "about": "XPS binding energies by ΔSCF in VASP 6.6.1, with plane waves to 420 eV and PAW potentials, in the screened hybrid HSE06, the meta-GGA r²SCAN and the GGA PBEsol, each self-consistent. A binding energy is the total energy with one core electron taken from one atom, less the ground state's, with the atoms held. The valence electrons relax about the hole. The hole is spherical and has no spin, and the other core electrons are frozen, so there are no multiplets, spin–orbit splittings, satellites or widths. The structures were relaxed beforehand in our DFT code's HSE06 with D3(BJ). The runs have the one k-point (¼, ¼, ¼). The electron leaves the cell, and the hole's periodic images are removed by this study's own solution of Komsa and Pasquarello's model, with the layers' calculated optical permittivities. That leaves a lone hole at its nearest interface, with the thick layer on each side going on for ever, and with any layer of under 8.5 Å between them as it is. No layer has free carriers. That model has 0.9 Å of vacuum on each side of the monolayer, which best fitted the calculated potential about holes in such stacks. The defect has the lowest form that a search found near its site, from starts that were built by rule or proposed by learned potentials. It's named as it was built, and its bonds show what it became. Only a few of the added and near atoms have a hole. Most near ones were picked for a bond to an added atom or for the largest change of their potential in our DFT code, so they aren't typical. Each charge has the spin that a search for lower electronic states found in our DFT code, and keeps it with the hole. Of the charges that stayed at the defect, those given are up to three that HSE06 has lowest as the Fermi level crosses the gap of monolayer MoS₂, with the one at its top, and the neutral one of a bare O vacancy. None under −4 was tried, and those over +4 only for some impurities and added protons. The defect's own images are removed by that model too, with static permittivities, and its cell is lined up with the clean stack at the far atoms. Each binding energy is calculated as a difference from the same line in a gas. A shift uses no measured value. The valence edge of monolayer MoS₂ is the lone sheet's, at the layer's middle in the clean stack, in each functional's own bands, and a crystal's includes spin–orbit coupling. Its distance from this cell's last filled level is our DFT code's, with r²SCAN's for PBEsol. A measurement from the Fermi level is higher by that level's height over the edge. Against measurements, this study's HSE06 values (r²SCAN's at metals) were off on average by 0.32 eV (28.4%) in 55 shifts of atoms at interfaces or defects (with the right sign in 50 of the 51 of 0.3 eV or more), 0.33 eV (12.1%) in 16 shifts between layers (with the right sign in 16 of the 16 of 0.3 eV or more) and 0.42 eV (42% of a typical shift of 1 eV) in 38 lines counted from another element's or from a metal's Fermi level. Our marks are 25% with nine right signs in ten for each of the first two groups, and 0.5 eV for the third. By those, the first misses. Without GeO₂'s values, whose miss led us to change Ge's PAW file, the first group was 0.29 eV (26.6%) off, and the first misses. 49 more measured values have no calculated one. A measured peak's assignment to a bonding is itself often inferred, and some were measured on another shell, as Ga's and Ge's 3d. As a test of the frozen core, HSE06's shifts between gas molecules were set against all-electron ΔSCF in PySCF: Hf 4f was, on average over 3 shifts, 0.29 eV (21%) too large. Each value is one atom's, in one small model, and atoms of one bonding differ by a few tenths of an eV in a glass. The core is frozen but for the hole."}, {"for": ["W: a dangling bond on O, backed by one Hf (built at H194), 2.0 Å into the amorphous HfO₂ from interface 1: Hf77, 2.1 Å from the defect's centre, with bonds to six O"], "about": "XPS binding energies by ΔSCF in VASP 6.6.1, with plane waves to 420 eV and PAW potentials, in the screened hybrid HSE06, the meta-GGA r²SCAN and the GGA PBEsol, each self-consistent. A binding energy is the total energy with one core electron taken from one atom, less the ground state's, with the atoms held. The valence electrons relax about the hole. The hole is spherical and has no spin, and the other core electrons are frozen, so there are no multiplets, spin–orbit splittings, satellites or widths. The structures were relaxed beforehand in our DFT code's HSE06 with D3(BJ). The runs have the one k-point (¼, ¼, ¼). The electron leaves the cell, and the hole's periodic images are removed by this study's own solution of Komsa and Pasquarello's model, with the layers' calculated optical permittivities. That leaves a lone hole at its nearest interface, with the thick layer on each side going on for ever, and with any layer of under 8.5 Å between them as it is. No layer has free carriers. That model has 0.9 Å of vacuum on each side of the monolayer, which best fitted the calculated potential about holes in such stacks. The defect has the lowest form that a search found near its site, from starts that were built by rule or proposed by learned potentials. It's named as it was built, and its bonds show what it became. Only a few of the added and near atoms have a hole. Most near ones were picked for a bond to an added atom or for the largest change of their potential in our DFT code, so they aren't typical. Each charge has the spin that a search for lower electronic states found in our DFT code, and keeps it with the hole. Of the charges that stayed at the defect, those given are up to three that HSE06 has lowest as the Fermi level crosses the gap of monolayer WS₂, with the one at its top, and the neutral one of a bare O vacancy. None under −4 was tried, and those over +4 only for some impurities and added protons. The defect's own images are removed by that model too, with static permittivities, and its cell is lined up with the clean stack at the far atoms. Each binding energy is calculated as a difference from the same line in a gas. A shift uses no measured value. The valence edge of monolayer WS₂ is the lone sheet's, at the layer's middle in the clean stack, in each functional's own bands, and a crystal's includes spin–orbit coupling. Its distance from this cell's last filled level is our DFT code's, with r²SCAN's for PBEsol. A measurement from the Fermi level is higher by that level's height over the edge. Against measurements, this study's HSE06 values (r²SCAN's at metals) were off on average by 0.32 eV (28.4%) in 55 shifts of atoms at interfaces or defects (with the right sign in 50 of the 51 of 0.3 eV or more), 0.33 eV (12.1%) in 16 shifts between layers (with the right sign in 16 of the 16 of 0.3 eV or more) and 0.42 eV (42% of a typical shift of 1 eV) in 38 lines counted from another element's or from a metal's Fermi level. Our marks are 25% with nine right signs in ten for each of the first two groups, and 0.5 eV for the third. By those, the first misses. Without GeO₂'s values, whose miss led us to change Ge's PAW file, the first group was 0.29 eV (26.6%) off, and the first misses. 49 more measured values have no calculated one. A measured peak's assignment to a bonding is itself often inferred, and some were measured on another shell, as Ga's and Ge's 3d. As a test of the frozen core, HSE06's shifts between gas molecules were set against all-electron ΔSCF in PySCF: Hf 4f was, on average over 3 shifts, 0.29 eV (21%) too large. Each value is one atom's, in one small model, and atoms of one bonding differ by a few tenths of an eV in a glass. The core is frozen but for the hole."}], "members": [{"member": "Mo: a dangling bond on O, backed by one Hf (built at H194), 2.0 Å into the amorphous HfO₂ from interface 1: Hf77, 2.1 Å from the defect's centre, with bonds to six O", "HSE06": -0.21, "r²SCAN": -0.19, "PBEsol": -0.18}, {"member": "W: a dangling bond on O, backed by one Hf (built at H194), 2.0 Å into the amorphous HfO₂ from interface 1: Hf77, 2.1 Å from the defect's centre, with bonds to six O", "HSE06": -0.22, "r²SCAN": -0.19, "PBEsol": -0.18}], "agreement": {"margin": 0.1, "all methods": {"on_each_member's_sign": {"agree": 2, "disagree": 0}, "on_each_pair's_order": {"agree": 0, "disagree": 0, "too_close_to_tell": 1}}, "r²SCAN against HSE06": {"on_each_member's_sign": {"agree": 2, "disagree": 0}, "on_each_pair's_order": {"agree": 0, "disagree": 0, "too_close_to_tell": 1}, "mean_difference": 0.025, "mean_absolute_difference_as_percent_of_the_mean_size": 11.6, "mean_absolute_difference_in_changes_between_members_as_percent_of_their_mean_size": null}, "PBEsol against HSE06": {"on_each_member's_sign": {"agree": 2, "disagree": 0}, "on_each_pair's_order": {"agree": 0, "disagree": 0, "too_close_to_tell": 1}, "mean_difference": 0.035, "mean_absolute_difference_as_percent_of_the_mean_size": 16.3, "mean_absolute_difference_in_changes_between_members_as_percent_of_their_mean_size": null}}}, {"quantity": "the change that the defect makes in an atom's O 1s binding energy, in eV, with the defect in charge −1", "methods_and_checks": [{"for": ["Mo: a dangling bond on O, backed by one Hf (built at H194), 2.0 Å into the amorphous HfO₂ from interface 1: O120, 2.7 Å from the defect's centre, with bonds to four Hf", "Mo: a dangling bond on O, backed by one Hf (built at H194), 2.0 Å into the amorphous HfO₂ from interface 1: O121, 0.0 Å from the defect's centre, with bonds to two Hf"], "about": "XPS binding energies by ΔSCF in VASP 6.6.1, with plane waves to 420 eV and PAW potentials, in the screened hybrid HSE06, the meta-GGA r²SCAN and the GGA PBEsol, each self-consistent. A binding energy is the total energy with one core electron taken from one atom, less the ground state's, with the atoms held. The valence electrons relax about the hole. The hole is spherical and has no spin, and the other core electrons are frozen, so there are no multiplets, spin–orbit splittings, satellites or widths. The structures were relaxed beforehand in our DFT code's HSE06 with D3(BJ). The runs have the one k-point (¼, ¼, ¼). The electron leaves the cell, and the hole's periodic images are removed by this study's own solution of Komsa and Pasquarello's model, with the layers' calculated optical permittivities. That leaves a lone hole at its nearest interface, with the thick layer on each side going on for ever, and with any layer of under 8.5 Å between them as it is. No layer has free carriers. That model has 0.9 Å of vacuum on each side of the monolayer, which best fitted the calculated potential about holes in such stacks. The defect has the lowest form that a search found near its site, from starts that were built by rule or proposed by learned potentials. It's named as it was built, and its bonds show what it became. Only a few of the added and near atoms have a hole. Most near ones were picked for a bond to an added atom or for the largest change of their potential in our DFT code, so they aren't typical. Each charge has the spin that a search for lower electronic states found in our DFT code, and keeps it with the hole. Of the charges that stayed at the defect, those given are up to three that HSE06 has lowest as the Fermi level crosses the gap of monolayer MoS₂, with the one at its top, and the neutral one of a bare O vacancy. None under −4 was tried, and those over +4 only for some impurities and added protons. The defect's own images are removed by that model too, with static permittivities, and its cell is lined up with the clean stack at the far atoms. Each binding energy is calculated as a difference from the same line in a gas, and put on an absolute scale by the measured O 1s at 539.9 eV in H₂O (as given in Huang, J. Chem. Theory Comput., 20, 7990, 2024). A shift uses no measured value. The valence edge of monolayer MoS₂ is the lone sheet's, at the layer's middle in the clean stack, in each functional's own bands, and a crystal's includes spin–orbit coupling. Its distance from this cell's last filled level is our DFT code's, with r²SCAN's for PBEsol. A measurement from the Fermi level is higher by that level's height over the edge. Against measurements, this study's HSE06 values (r²SCAN's at metals) were off on average by 0.32 eV (28.4%) in 55 shifts of atoms at interfaces or defects (with the right sign in 50 of the 51 of 0.3 eV or more), 0.33 eV (12.1%) in 16 shifts between layers (with the right sign in 16 of the 16 of 0.3 eV or more) and 0.42 eV (42% of a typical shift of 1 eV) in 38 lines counted from another element's or from a metal's Fermi level. Our marks are 25% with nine right signs in ten for each of the first two groups, and 0.5 eV for the third. By those, the first misses. Without GeO₂'s values, whose miss led us to change Ge's PAW file, the first group was 0.29 eV (26.6%) off, and the first misses. 49 more measured values have no calculated one. A measured peak's assignment to a bonding is itself often inferred, and some were measured on another shell, as Ga's and Ge's 3d. Of the shifts in the first two groups, O's 12 were 0.50 eV (32.1%) off. As a test of the frozen core, HSE06's shifts between gas molecules were set against all-electron ΔSCF in PySCF: O 1s was, on average over 15 shifts, 0.02 eV (1%) off. Each value is one atom's, in one small model, and atoms of one bonding differ by a few tenths of an eV in a glass. The core is frozen but for the hole."}, {"for": ["W: a dangling bond on O, backed by one Hf (built at H194), 2.0 Å into the amorphous HfO₂ from interface 1: O120, 2.7 Å from the defect's centre, with bonds to four Hf", "W: a dangling bond on O, backed by one Hf (built at H194), 2.0 Å into the amorphous HfO₂ from interface 1: O121, 0.0 Å from the defect's centre, with bonds to two Hf"], "about": "XPS binding energies by ΔSCF in VASP 6.6.1, with plane waves to 420 eV and PAW potentials, in the screened hybrid HSE06, the meta-GGA r²SCAN and the GGA PBEsol, each self-consistent. A binding energy is the total energy with one core electron taken from one atom, less the ground state's, with the atoms held. The valence electrons relax about the hole. The hole is spherical and has no spin, and the other core electrons are frozen, so there are no multiplets, spin–orbit splittings, satellites or widths. The structures were relaxed beforehand in our DFT code's HSE06 with D3(BJ). The runs have the one k-point (¼, ¼, ¼). The electron leaves the cell, and the hole's periodic images are removed by this study's own solution of Komsa and Pasquarello's model, with the layers' calculated optical permittivities. That leaves a lone hole at its nearest interface, with the thick layer on each side going on for ever, and with any layer of under 8.5 Å between them as it is. No layer has free carriers. That model has 0.9 Å of vacuum on each side of the monolayer, which best fitted the calculated potential about holes in such stacks. The defect has the lowest form that a search found near its site, from starts that were built by rule or proposed by learned potentials. It's named as it was built, and its bonds show what it became. Only a few of the added and near atoms have a hole. Most near ones were picked for a bond to an added atom or for the largest change of their potential in our DFT code, so they aren't typical. Each charge has the spin that a search for lower electronic states found in our DFT code, and keeps it with the hole. Of the charges that stayed at the defect, those given are up to three that HSE06 has lowest as the Fermi level crosses the gap of monolayer WS₂, with the one at its top, and the neutral one of a bare O vacancy. None under −4 was tried, and those over +4 only for some impurities and added protons. The defect's own images are removed by that model too, with static permittivities, and its cell is lined up with the clean stack at the far atoms. Each binding energy is calculated as a difference from the same line in a gas, and put on an absolute scale by the measured O 1s at 539.9 eV in H₂O (as given in Huang, J. Chem. Theory Comput., 20, 7990, 2024). A shift uses no measured value. The valence edge of monolayer WS₂ is the lone sheet's, at the layer's middle in the clean stack, in each functional's own bands, and a crystal's includes spin–orbit coupling. Its distance from this cell's last filled level is our DFT code's, with r²SCAN's for PBEsol. A measurement from the Fermi level is higher by that level's height over the edge. Against measurements, this study's HSE06 values (r²SCAN's at metals) were off on average by 0.32 eV (28.4%) in 55 shifts of atoms at interfaces or defects (with the right sign in 50 of the 51 of 0.3 eV or more), 0.33 eV (12.1%) in 16 shifts between layers (with the right sign in 16 of the 16 of 0.3 eV or more) and 0.42 eV (42% of a typical shift of 1 eV) in 38 lines counted from another element's or from a metal's Fermi level. Our marks are 25% with nine right signs in ten for each of the first two groups, and 0.5 eV for the third. By those, the first misses. Without GeO₂'s values, whose miss led us to change Ge's PAW file, the first group was 0.29 eV (26.6%) off, and the first misses. 49 more measured values have no calculated one. A measured peak's assignment to a bonding is itself often inferred, and some were measured on another shell, as Ga's and Ge's 3d. Of the shifts in the first two groups, O's 12 were 0.50 eV (32.1%) off. As a test of the frozen core, HSE06's shifts between gas molecules were set against all-electron ΔSCF in PySCF: O 1s was, on average over 15 shifts, 0.02 eV (1%) off. Each value is one atom's, in one small model, and atoms of one bonding differ by a few tenths of an eV in a glass. The core is frozen but for the hole."}], "members": [{"member": "Mo: a dangling bond on O, backed by one Hf (built at H194), 2.0 Å into the amorphous HfO₂ from interface 1: O120, 2.7 Å from the defect's centre, with bonds to four Hf", "HSE06": -0.25, "r²SCAN": -0.24, "PBEsol": -0.22}, {"member": "Mo: a dangling bond on O, backed by one Hf (built at H194), 2.0 Å into the amorphous HfO₂ from interface 1: O121, 0.0 Å from the defect's centre, with bonds to two Hf", "HSE06": -1.55, "r²SCAN": -1.53, "PBEsol": -1.36}, {"member": "W: a dangling bond on O, backed by one Hf (built at H194), 2.0 Å into the amorphous HfO₂ from interface 1: O120, 2.7 Å from the defect's centre, with bonds to four Hf", "HSE06": -0.26, "r²SCAN": -0.24, "PBEsol": -0.22}, {"member": "W: a dangling bond on O, backed by one Hf (built at H194), 2.0 Å into the amorphous HfO₂ from interface 1: O121, 0.0 Å from the defect's centre, with bonds to two Hf", "HSE06": -1.55, "r²SCAN": -1.53, "PBEsol": -1.37}], "agreement": {"margin": 0.1, "all methods": {"on_each_member's_sign": {"agree": 4, "disagree": 0}, "on_each_pair's_order": {"agree": 4, "disagree": 0, "too_close_to_tell": 2}}, "r²SCAN against HSE06": {"on_each_member's_sign": {"agree": 4, "disagree": 0}, "on_each_pair's_order": {"agree": 4, "disagree": 0, "too_close_to_tell": 2}, "mean_difference": 0.0175, "mean_absolute_difference_as_percent_of_the_mean_size": 1.9, "mean_absolute_difference_in_changes_between_members_as_percent_of_their_mean_size": 0.6}, "PBEsol against HSE06": {"on_each_member's_sign": {"agree": 4, "disagree": 0}, "on_each_pair's_order": {"agree": 4, "disagree": 0, "too_close_to_tell": 2}, "mean_difference": 0.11, "mean_absolute_difference_as_percent_of_the_mean_size": 12.2, "mean_absolute_difference_in_changes_between_members_as_percent_of_their_mean_size": 11.9}}}, {"quantity": "the change that the defect makes in an atom's Hf 4f binding energy, in eV, with the defect in charge +1", "methods_and_checks": [{"for": ["Mo: a dangling bond on O, backed by one Hf (built at H194), 2.4 Å into the amorphous HfO₂ from interface 1: Hf77, 3.3 Å from the defect's centre, with bonds to five O"], "about": "XPS binding energies by ΔSCF in VASP 6.6.1, with plane waves to 420 eV and PAW potentials, in the screened hybrid HSE06, the meta-GGA r²SCAN and the GGA PBEsol, each self-consistent. A binding energy is the total energy with one core electron taken from one atom, less the ground state's, with the atoms held. The valence electrons relax about the hole. The hole is spherical and has no spin, and the other core electrons are frozen, so there are no multiplets, spin–orbit splittings, satellites or widths. The structures were relaxed beforehand in our DFT code's HSE06 with D3(BJ). The runs have the one k-point (¼, ¼, ¼). The electron leaves the cell, and the hole's periodic images are removed by this study's own solution of Komsa and Pasquarello's model, with the layers' calculated optical permittivities. That leaves a lone hole at its nearest interface, with the thick layer on each side going on for ever, and with any layer of under 8.5 Å between them as it is. No layer has free carriers. That model has 0.9 Å of vacuum on each side of the monolayer, which best fitted the calculated potential about holes in such stacks. The defect has the lowest form that a search found near its site, from starts that were built by rule or proposed by learned potentials. It's named as it was built, and its bonds show what it became. Only a few of the added and near atoms have a hole. Most near ones were picked for a bond to an added atom or for the largest change of their potential in our DFT code, so they aren't typical. Each charge has the spin that a search for lower electronic states found in our DFT code, and keeps it with the hole. Of the charges that stayed at the defect, those given are up to three that HSE06 has lowest as the Fermi level crosses the gap of monolayer MoS₂, with the one at its top, and the neutral one of a bare O vacancy. None under −4 was tried, and those over +4 only for some impurities and added protons. The defect's own images are removed by that model too, with static permittivities, and its cell is lined up with the clean stack at the far atoms. Each binding energy is calculated as a difference from the same line in a gas. A shift uses no measured value. The valence edge of monolayer MoS₂ is the lone sheet's, at the layer's middle in the clean stack, in each functional's own bands, and a crystal's includes spin–orbit coupling. Its distance from this cell's last filled level is our DFT code's, with r²SCAN's for PBEsol. A measurement from the Fermi level is higher by that level's height over the edge. Against measurements, this study's HSE06 values (r²SCAN's at metals) were off on average by 0.32 eV (28.4%) in 55 shifts of atoms at interfaces or defects (with the right sign in 50 of the 51 of 0.3 eV or more), 0.33 eV (12.1%) in 16 shifts between layers (with the right sign in 16 of the 16 of 0.3 eV or more) and 0.42 eV (42% of a typical shift of 1 eV) in 38 lines counted from another element's or from a metal's Fermi level. Our marks are 25% with nine right signs in ten for each of the first two groups, and 0.5 eV for the third. By those, the first misses. Without GeO₂'s values, whose miss led us to change Ge's PAW file, the first group was 0.29 eV (26.6%) off, and the first misses. 49 more measured values have no calculated one. A measured peak's assignment to a bonding is itself often inferred, and some were measured on another shell, as Ga's and Ge's 3d. As a test of the frozen core, HSE06's shifts between gas molecules were set against all-electron ΔSCF in PySCF: Hf 4f was, on average over 3 shifts, 0.29 eV (21%) too large. Each value is one atom's, in one small model, and atoms of one bonding differ by a few tenths of an eV in a glass. The core is frozen but for the hole."}, {"for": ["W: a dangling bond on O, backed by one Hf (built at H194), 2.5 Å into the amorphous HfO₂ from interface 1: Hf77, 3.2 Å from the defect's centre, with bonds to five O"], "about": "XPS binding energies by ΔSCF in VASP 6.6.1, with plane waves to 420 eV and PAW potentials, in the screened hybrid HSE06, the meta-GGA r²SCAN and the GGA PBEsol, each self-consistent. A binding energy is the total energy with one core electron taken from one atom, less the ground state's, with the atoms held. The valence electrons relax about the hole. The hole is spherical and has no spin, and the other core electrons are frozen, so there are no multiplets, spin–orbit splittings, satellites or widths. The structures were relaxed beforehand in our DFT code's HSE06 with D3(BJ). The runs have the one k-point (¼, ¼, ¼). The electron leaves the cell, and the hole's periodic images are removed by this study's own solution of Komsa and Pasquarello's model, with the layers' calculated optical permittivities. That leaves a lone hole at its nearest interface, with the thick layer on each side going on for ever, and with any layer of under 8.5 Å between them as it is. No layer has free carriers. That model has 0.9 Å of vacuum on each side of the monolayer, which best fitted the calculated potential about holes in such stacks. The defect has the lowest form that a search found near its site, from starts that were built by rule or proposed by learned potentials. It's named as it was built, and its bonds show what it became. Only a few of the added and near atoms have a hole. Most near ones were picked for a bond to an added atom or for the largest change of their potential in our DFT code, so they aren't typical. Each charge has the spin that a search for lower electronic states found in our DFT code, and keeps it with the hole. Of the charges that stayed at the defect, those given are up to three that HSE06 has lowest as the Fermi level crosses the gap of monolayer WS₂, with the one at its top, and the neutral one of a bare O vacancy. None under −4 was tried, and those over +4 only for some impurities and added protons. The defect's own images are removed by that model too, with static permittivities, and its cell is lined up with the clean stack at the far atoms. Each binding energy is calculated as a difference from the same line in a gas. A shift uses no measured value. The valence edge of monolayer WS₂ is the lone sheet's, at the layer's middle in the clean stack, in each functional's own bands, and a crystal's includes spin–orbit coupling. Its distance from this cell's last filled level is our DFT code's, with r²SCAN's for PBEsol. A measurement from the Fermi level is higher by that level's height over the edge. Against measurements, this study's HSE06 values (r²SCAN's at metals) were off on average by 0.32 eV (28.4%) in 55 shifts of atoms at interfaces or defects (with the right sign in 50 of the 51 of 0.3 eV or more), 0.33 eV (12.1%) in 16 shifts between layers (with the right sign in 16 of the 16 of 0.3 eV or more) and 0.42 eV (42% of a typical shift of 1 eV) in 38 lines counted from another element's or from a metal's Fermi level. Our marks are 25% with nine right signs in ten for each of the first two groups, and 0.5 eV for the third. By those, the first misses. Without GeO₂'s values, whose miss led us to change Ge's PAW file, the first group was 0.29 eV (26.6%) off, and the first misses. 49 more measured values have no calculated one. A measured peak's assignment to a bonding is itself often inferred, and some were measured on another shell, as Ga's and Ge's 3d. As a test of the frozen core, HSE06's shifts between gas molecules were set against all-electron ΔSCF in PySCF: Hf 4f was, on average over 3 shifts, 0.29 eV (21%) too large. Each value is one atom's, in one small model, and atoms of one bonding differ by a few tenths of an eV in a glass. The core is frozen but for the hole."}], "members": [{"member": "Mo: a dangling bond on O, backed by one Hf (built at H194), 2.4 Å into the amorphous HfO₂ from interface 1: Hf77, 3.3 Å from the defect's centre, with bonds to five O", "note": "With the defect in charge +1, O121 lies 1.3 Å from its own site in the clean stack.", "HSE06": 0.04, "r²SCAN": 0.04, "PBEsol": 0.03}, {"member": "W: a dangling bond on O, backed by one Hf (built at H194), 2.5 Å into the amorphous HfO₂ from interface 1: Hf77, 3.2 Å from the defect's centre, with bonds to five O", "note": "With the defect in charge +1, O121 lies 1.3 Å from its own site in the clean stack.", "HSE06": 0.08, "r²SCAN": 0.07, "PBEsol": 0.06}], "agreement": {"margin": 0.1, "all methods": {"on_each_member's_sign": {"agree": 0, "disagree": 0, "too_close_to_tell": 2}, "on_each_pair's_order": {"agree": 0, "disagree": 0, "too_close_to_tell": 1}}, "r²SCAN against HSE06": {"on_each_member's_sign": {"agree": 0, "disagree": 0, "too_close_to_tell": 2}, "on_each_pair's_order": {"agree": 0, "disagree": 0, "too_close_to_tell": 1}, "mean_difference": -0.005, "mean_absolute_difference_as_percent_of_the_mean_size": null, "mean_absolute_difference_in_changes_between_members_as_percent_of_their_mean_size": null}, "PBEsol against HSE06": {"on_each_member's_sign": {"agree": 0, "disagree": 0, "too_close_to_tell": 2}, "on_each_pair's_order": {"agree": 0, "disagree": 0, "too_close_to_tell": 1}, "mean_difference": -0.015, "mean_absolute_difference_as_percent_of_the_mean_size": null, "mean_absolute_difference_in_changes_between_members_as_percent_of_their_mean_size": null}}}, {"quantity": "the change that the defect makes in an atom's O 1s binding energy, in eV, with the defect in charge +1", "methods_and_checks": [{"for": ["Mo: a dangling bond on O, backed by one Hf (built at H194), 2.4 Å into the amorphous HfO₂ from interface 1: O120, 1.4 Å from the defect's centre, with bonds to three Hf and one O", "Mo: a dangling bond on O, backed by one Hf (built at H194), 2.4 Å into the amorphous HfO₂ from interface 1: O121, 0.0 Å from the defect's centre, with bonds to one Hf and one O"], "about": "XPS binding energies by ΔSCF in VASP 6.6.1, with plane waves to 420 eV and PAW potentials, in the screened hybrid HSE06, the meta-GGA r²SCAN and the GGA PBEsol, each self-consistent. A binding energy is the total energy with one core electron taken from one atom, less the ground state's, with the atoms held. The valence electrons relax about the hole. The hole is spherical and has no spin, and the other core electrons are frozen, so there are no multiplets, spin–orbit splittings, satellites or widths. The structures were relaxed beforehand in our DFT code's HSE06 with D3(BJ). The runs have the one k-point (¼, ¼, ¼). The electron leaves the cell, and the hole's periodic images are removed by this study's own solution of Komsa and Pasquarello's model, with the layers' calculated optical permittivities. That leaves a lone hole at its nearest interface, with the thick layer on each side going on for ever, and with any layer of under 8.5 Å between them as it is. No layer has free carriers. That model has 0.9 Å of vacuum on each side of the monolayer, which best fitted the calculated potential about holes in such stacks. The defect has the lowest form that a search found near its site, from starts that were built by rule or proposed by learned potentials. It's named as it was built, and its bonds show what it became. Only a few of the added and near atoms have a hole. Most near ones were picked for a bond to an added atom or for the largest change of their potential in our DFT code, so they aren't typical. Each charge has the spin that a search for lower electronic states found in our DFT code, and keeps it with the hole. Of the charges that stayed at the defect, those given are up to three that HSE06 has lowest as the Fermi level crosses the gap of monolayer MoS₂, with the one at its top, and the neutral one of a bare O vacancy. None under −4 was tried, and those over +4 only for some impurities and added protons. The defect's own images are removed by that model too, with static permittivities, and its cell is lined up with the clean stack at the far atoms. Each binding energy is calculated as a difference from the same line in a gas, and put on an absolute scale by the measured O 1s at 539.9 eV in H₂O (as given in Huang, J. Chem. Theory Comput., 20, 7990, 2024). A shift uses no measured value. The valence edge of monolayer MoS₂ is the lone sheet's, at the layer's middle in the clean stack, in each functional's own bands, and a crystal's includes spin–orbit coupling. Its distance from this cell's last filled level is our DFT code's, with r²SCAN's for PBEsol. A measurement from the Fermi level is higher by that level's height over the edge. Against measurements, this study's HSE06 values (r²SCAN's at metals) were off on average by 0.32 eV (28.4%) in 55 shifts of atoms at interfaces or defects (with the right sign in 50 of the 51 of 0.3 eV or more), 0.33 eV (12.1%) in 16 shifts between layers (with the right sign in 16 of the 16 of 0.3 eV or more) and 0.42 eV (42% of a typical shift of 1 eV) in 38 lines counted from another element's or from a metal's Fermi level. Our marks are 25% with nine right signs in ten for each of the first two groups, and 0.5 eV for the third. By those, the first misses. Without GeO₂'s values, whose miss led us to change Ge's PAW file, the first group was 0.29 eV (26.6%) off, and the first misses. 49 more measured values have no calculated one. A measured peak's assignment to a bonding is itself often inferred, and some were measured on another shell, as Ga's and Ge's 3d. Of the shifts in the first two groups, O's 12 were 0.50 eV (32.1%) off. As a test of the frozen core, HSE06's shifts between gas molecules were set against all-electron ΔSCF in PySCF: O 1s was, on average over 15 shifts, 0.02 eV (1%) off. Each value is one atom's, in one small model, and atoms of one bonding differ by a few tenths of an eV in a glass. The core is frozen but for the hole."}, {"for": ["W: a dangling bond on O, backed by one Hf (built at H194), 2.5 Å into the amorphous HfO₂ from interface 1: O120, 1.4 Å from the defect's centre, with bonds to three Hf and one O", "W: a dangling bond on O, backed by one Hf (built at H194), 2.5 Å into the amorphous HfO₂ from interface 1: O121, 0.0 Å from the defect's centre, with bonds to one Hf and one O"], "about": "XPS binding energies by ΔSCF in VASP 6.6.1, with plane waves to 420 eV and PAW potentials, in the screened hybrid HSE06, the meta-GGA r²SCAN and the GGA PBEsol, each self-consistent. A binding energy is the total energy with one core electron taken from one atom, less the ground state's, with the atoms held. The valence electrons relax about the hole. The hole is spherical and has no spin, and the other core electrons are frozen, so there are no multiplets, spin–orbit splittings, satellites or widths. The structures were relaxed beforehand in our DFT code's HSE06 with D3(BJ). The runs have the one k-point (¼, ¼, ¼). The electron leaves the cell, and the hole's periodic images are removed by this study's own solution of Komsa and Pasquarello's model, with the layers' calculated optical permittivities. That leaves a lone hole at its nearest interface, with the thick layer on each side going on for ever, and with any layer of under 8.5 Å between them as it is. No layer has free carriers. That model has 0.9 Å of vacuum on each side of the monolayer, which best fitted the calculated potential about holes in such stacks. The defect has the lowest form that a search found near its site, from starts that were built by rule or proposed by learned potentials. It's named as it was built, and its bonds show what it became. Only a few of the added and near atoms have a hole. Most near ones were picked for a bond to an added atom or for the largest change of their potential in our DFT code, so they aren't typical. Each charge has the spin that a search for lower electronic states found in our DFT code, and keeps it with the hole. Of the charges that stayed at the defect, those given are up to three that HSE06 has lowest as the Fermi level crosses the gap of monolayer WS₂, with the one at its top, and the neutral one of a bare O vacancy. None under −4 was tried, and those over +4 only for some impurities and added protons. The defect's own images are removed by that model too, with static permittivities, and its cell is lined up with the clean stack at the far atoms. Each binding energy is calculated as a difference from the same line in a gas, and put on an absolute scale by the measured O 1s at 539.9 eV in H₂O (as given in Huang, J. Chem. Theory Comput., 20, 7990, 2024). A shift uses no measured value. The valence edge of monolayer WS₂ is the lone sheet's, at the layer's middle in the clean stack, in each functional's own bands, and a crystal's includes spin–orbit coupling. Its distance from this cell's last filled level is our DFT code's, with r²SCAN's for PBEsol. A measurement from the Fermi level is higher by that level's height over the edge. Against measurements, this study's HSE06 values (r²SCAN's at metals) were off on average by 0.32 eV (28.4%) in 55 shifts of atoms at interfaces or defects (with the right sign in 50 of the 51 of 0.3 eV or more), 0.33 eV (12.1%) in 16 shifts between layers (with the right sign in 16 of the 16 of 0.3 eV or more) and 0.42 eV (42% of a typical shift of 1 eV) in 38 lines counted from another element's or from a metal's Fermi level. Our marks are 25% with nine right signs in ten for each of the first two groups, and 0.5 eV for the third. By those, the first misses. Without GeO₂'s values, whose miss led us to change Ge's PAW file, the first group was 0.29 eV (26.6%) off, and the first misses. 49 more measured values have no calculated one. A measured peak's assignment to a bonding is itself often inferred, and some were measured on another shell, as Ga's and Ge's 3d. Of the shifts in the first two groups, O's 12 were 0.50 eV (32.1%) off. As a test of the frozen core, HSE06's shifts between gas molecules were set against all-electron ΔSCF in PySCF: O 1s was, on average over 15 shifts, 0.02 eV (1%) off. Each value is one atom's, in one small model, and atoms of one bonding differ by a few tenths of an eV in a glass. The core is frozen but for the hole."}], "members": [{"member": "Mo: a dangling bond on O, backed by one Hf (built at H194), 2.4 Å into the amorphous HfO₂ from interface 1: O120, 1.4 Å from the defect's centre, with bonds to three Hf and one O", "note": "With the defect in charge +1, O121 lies 1.3 Å from its own site in the clean stack.", "HSE06": 3.13, "r²SCAN": 3.06, "PBEsol": 2.94}, {"member": "Mo: a dangling bond on O, backed by one Hf (built at H194), 2.4 Å into the amorphous HfO₂ from interface 1: O121, 0.0 Å from the defect's centre, with bonds to one Hf and one O", "note": "With the defect in charge +1, O121 lies 1.3 Å from its own site in the clean stack.", "HSE06": 1.75, "r²SCAN": 1.57}, {"member": "W: a dangling bond on O, backed by one Hf (built at H194), 2.5 Å into the amorphous HfO₂ from interface 1: O120, 1.4 Å from the defect's centre, with bonds to three Hf and one O", "note": "With the defect in charge +1, O121 lies 1.3 Å from its own site in the clean stack.", "HSE06": 3.12, "r²SCAN": 3.04, "PBEsol": 2.91}, {"member": "W: a dangling bond on O, backed by one Hf (built at H194), 2.5 Å into the amorphous HfO₂ from interface 1: O121, 0.0 Å from the defect's centre, with bonds to one Hf and one O", "note": "With the defect in charge +1, O121 lies 1.3 Å from its own site in the clean stack.", "HSE06": 1.78, "r²SCAN": 1.58}], "agreement": {"margin": 0.1, "all methods": {"on_each_member's_sign": {"agree": 4, "disagree": 0}, "on_each_pair's_order": {"agree": 4, "disagree": 0, "too_close_to_tell": 2}}, "r²SCAN against HSE06": {"on_each_member's_sign": {"agree": 4, "disagree": 0}, "on_each_pair's_order": {"agree": 4, "disagree": 0, "too_close_to_tell": 2}, "mean_difference": -0.132, "mean_absolute_difference_as_percent_of_the_mean_size": 5.4, "mean_absolute_difference_in_changes_between_members_as_percent_of_their_mean_size": 8.9}, "PBEsol against HSE06": {"on_each_member's_sign": {"agree": 2, "disagree": 0}, "on_each_pair's_order": {"agree": 0, "disagree": 0, "too_close_to_tell": 1}, "mean_difference": -0.2, "mean_absolute_difference_as_percent_of_the_mean_size": 6.4, "mean_absolute_difference_in_changes_between_members_as_percent_of_their_mean_size": null}}}]}